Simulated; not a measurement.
{"formula": "SrAu3Sb", "space_group": "Cmcm", "property": "Mössbauer parameters", "of": {"nucleus": "121Sb"}, "method": {"name": "r²SCAN+rVV10", "program": "dft", "known_error": "In our tests its isomer shifts missed 16 measured ones by 0.5 mm/s on average, and its quadrupole couplings missed 83 measured ones of various elements, three of them Sb's, by 10% in the median."}, "notes": ["The parameters are for atoms at rest. Velocities are for the γ ray of 37.13 keV. The coupling is eQVzz, for the ground level's tabulated quadrupole moment Q of −543 mb (Stone, IAEA, INDC(NDS)-0833, 2021).", "The isomer shift is against InSb, from the density at the nucleus by a straight line that is fitted to the measured shifts of 16 sites. In our tests that line put InSb itself at +0.47 mm/s, and not at zero. How well it ranks similar crystals hasn't been tested.", "Spin–orbit coupling is left out, which can move the gradients at and beside Au and Sb. In our tests it moved some heavy elements' by next to nothing, and Bi's in Bi₂Se₃ by over half."], "structure": {"cell": {"a": 6.564, "b": 11.1, "c": 6.563}, "sites": [["Sr", "4c", 0, 0.2501, 0.25], ["Au", "4c", 0, 0.8399, 0.25], ["Au", "8e", 0.2111, 0, 0], ["Sb", "4c", 0, 0.606, 0.25]], "relaxed_in": "r²SCAN+rVV10", "starting_structure": "a calculated one from the Alexandria database"}, "values": {"sites": {"Sb": {"isomer_shift_mm_per_s": 0.37, "quadrupole_coupling_mm_per_s": -1.73, "Vzz_1e21_V_per_m2": 3.94, "asymmetry": 0.4, "Vzz_axis": "along b (towards a neighbouring Au)"}}}, "ground_state": {"method": "r²SCAN+rVV10", "program": "dft", "energy_above_hull_meV_per_atom": 78, "magnetic_order": "none"}, "notes_on_the_results": {"notes": ["By Löwdin's projections, Sb's valence shell holds 1.65 s and 3.76 p electrons, of which the p orbital along the axis of Vzz holds 1.20 electrons, and the two across it 1.28 each on average. These counts move charge from anions to cations, so they compare only between sites with like neighbours, and to about 0.03 electron. In our tests an imbalance of under 0.2 electron followed the gradient poorly. In a few test crystals an s electron was worth about −19 mm/s of shift, and a p electron +1."]}, "run_times": {"this_property": ["r²SCAN+rVV10 single point with electric field gradients, 2 runs (10 atoms): 28 s (768 k-points) and 29 s (1,680 k-points) on 16 vCPUs.", "r²SCAN+rVV10 single point (10 atoms, 384 k-points): 15 s on 16 vCPUs (Intel Xeon).", "Together these used 19 vCPU-minutes."]}}